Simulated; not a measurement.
{"formula": "Mg6FeVO8", "space_group": "Cmmm", "property": "magnetic ground state among collinear orders", "method": {"name": "r²SCAN+U (U = 2.5 eV on Fe and 1 eV on V)", "program": "dft", "known_error": "On oxides and halides with a U in our tests, it told rightly whether a magnet has a net moment or is an antiferromagnet in 158 of 184, missed measured ordered moments by 0.3 μB on average, and gave an order to 10 of 11 that really have none. Its competing phases and elements may have used any of our builds. Put on one zero, their energies agreed within 0.13 meV per atom in nine of ten, but about one magnetic run in fifty ended in another state."}, "notes": ["The moments are spins alone, and a site's is that within a sphere whose radius is about 0.4 of its atom's shortest bond.", "A label such as O4 counts that element's sites, in the structure's order.", "In our tests on oxides, the gap in r²SCAN with a U missed measured ones by 0.5 eV on average, and was about as often too wide as too narrow.", "With a U, an order of the d orbitals can distort a crystal far more than it really does."], "caution": "Some of these results are doubtful; see the notes after them.", "structure": {"cell": {"a": 5.977, "b": 6.002, "c": 8.529}, "sites": [["Mg", "2a", 0, 0, 0], ["Mg", "2d", 0, 0, 0.5], ["Mg", "8m", 0.25, 0.25, 0.2504], ["Fe", "2b", 0.5, 0, 0], ["V", "2c", 0.5, 0, 0.5], ["O", "4e", 0.25, 0.25, 0], ["O", "4f", 0.25, 0.25, 0.5], ["O", "4k", 0, 0, 0.2495], ["O", "4l", 0, 0.5, 0.2507]], "relaxed_in": "r²SCAN+U (U = 2.5 eV on Fe and 1 eV on V)", "starting_structure": "a calculated one from the Materials Project"}, "values": {"magnetic_order": "antiferromagnetic", "kind_of_order_is_decided_in_this_method": true, "net_moment_μB_per_formula_unit": 0.0, "site_moments_μB": {"Fe": [3.43, -3.43], "V": [2.2, -2.2], "O4": [0.05, -0.05]}, "list_of_orders": [{"order": "the ground state's order (spins opposed in all of the Fe–Fe pairs at 4.24 Å, all of the V–V pairs at 4.24 Å and none of the Fe–V pairs at 4.26 Å)", "energy_meV_per_magnetic_atom": -65}, {"order": "spins opposed in all of the Fe–Fe pairs at 4.24 Å, all of the V–V pairs at 4.24 Å and half of the Fe–V pairs at 4.26 Å", "energy_meV_per_magnetic_atom": -64}, {"order": "spins opposed in all of the Fe–Fe pairs at 4.24 Å, all of the V–V pairs at 4.24 Å and all of the Fe–V pairs at 4.26 Å", "energy_meV_per_magnetic_atom": -63}, {"order": "parallel spins", "energy_meV_per_magnetic_atom": 0}, {"order": "Fe opposed to V (spins opposed in none of the Fe–Fe pairs at 4.24 Å, none of the V–V pairs at 4.24 Å and all of the Fe–V pairs at 4.26 Å)", "energy_meV_per_magnetic_atom": 1.4}]}, "ground_state": {"method": "r²SCAN+U", "program": "dft", "energy_above_hull_meV_per_atom": 64}, "notes_on_the_results": {"notes": ["By their coarse meshes of k-points, the list's energies can be several meV off.", "The crystal's structure is within 0.1 Å of space group P4/mmm.", "The crystal's relaxation began in space group P4/mmm with 16 atoms in the primitive cell, and didn't keep that symmetry.", "Another structure of this formula, one from the Materials Project in space group P4/mmm too but with its atoms arranged differently, lies 6 meV per atom below the crystal.", "The lowest calculated mixture of competing phases rests on the fitted energy of Fe, with which that metal's compounds are usually off by 0.1 eV for each of its atoms, and seldom by over 0.3. Alloys and other metal-rich compounds of Fe are left out in r²SCAN+U, and one of them might lower the mixture.", "Spins are opposed in all of the Fe–Fe pairs at 4.24 Å and in all of the V–V pairs at 4.24 Å. The spins form alternating (010) layers, 3.0 Å apart. In the usual tetragonal axes of the undistorted crystal, they are (110) layers. The pairs that O bridges at over 140° are Fe–O–Fe at 4.24 Å (180°), all opposed; V–O–V at 4.24 Å (180°), all opposed; and Fe–O–V at 4.26 Å (180°), all parallel.", "This is the lowest state found from 12 collinear starts. The list's distances and energies, per Fe or V atom, are from rougher runs with fewer k-points, on the structure relaxed from parallel spins. With the two compared states relaxed and with the full k-points, this state lies 66 meV per Fe or V atom below parallel spins. The list leaves out further states, from −47 up.", "The electrons with a U may settle in several states, and this is the lowest that a search found in this cell. The orbitals with a U have less symmetry than the starting structure, and the atoms were free to follow. A run that starts from free atoms' orbitals, with high parallel spins, ends instead in a metal. That lies 41 meV per atom above the lowest state that a search of the orbitals finds, with both on a starting guess that a learned potential had relaxed and DFT hadn't."]}}